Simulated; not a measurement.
{"material": "amorphous Al₅₄B₂₅Si₁₆Sr₅ oxide", "nominal_atomic_percent": {"Al": 21.14, "B": 9.78, "O": 60.86, "Si": 6.26, "Sr": 1.96}, "how_its_cells_were_made": "The learned potential PET-MAD-S 1.6 cooled 6 melts of about 100 atoms (starting temperature 3200 to 4100 K) at 88 to 110 K/ps, with its pressure corrected to DFT's, to 45% of their starting temperature, and then to 300 K in a few ps. VASP, in r²SCAN+rVV10 without spin, then relaxed each glass's atoms and volume at 0 K. Springs kept the hot anions from pairing. So fast a quench leaves more disorder than a real glass has, and the composition may really crystallise or unmix.", "cell": "Number 5 of 6. One cell's values scatter about the glass's.", "atoms_in_the_cell": {"Al": 20, "B": 10, "O": 59, "Si": 6, "Sr": 2}, "structure": {"method": "A learned potential's quench, last relaxed in r²SCAN+rVV10 by our DFT code.", "cubic_cell_side_angstrom": 10.696, "positions_angstrom": {"Al": [[7.96, 6.63, 1.3], [3.73, 2.7, 8.18], [8.26, 10.54, 3.19], [4.17, 9.71, 10.3], [1.24, 4.15, 2.77], [6.6, 7.44, 7.44], [2.04, 0.01, 8.86], [6.44, 4.65, 2.92], [3.73, 0.8, 5.49], [2.29, 1.67, 3.46], [10.57, 9.57, 10.63], [6.87, 2.15, 8.81], [10.15, 6.32, 6.43], [5.18, 4.81, 8.48], [1.37, 7.48, 9.06], [2.17, 5.56, 7.45], [5.54, 2.1, 3.17], [4.2, 6.43, 0.57], [9.59, 4.17, 8.54], [5.11, 0.04, 7.57]], "B": [[10.35, 7.72, 2.15], [3.72, 3.99, 1.96], [7.69, 3.38, 5.01], [9.7, 8.3, 4.46], [7.6, 4.59, 7.22], [1.73, 0.38, 0.93], [4.21, 7.27, 9.02], [1.05, 1.02, 6.19], [8.31, 8.22, 9.53], [1.55, 5.61, 4.86]], "O": [[7.81, 7.43, 10.49], [5.22, 6.96, 1.79], [1.84, 5.53, 3.52], [4.98, 3.71, 2.45], [7.83, 3.57, 8.3], [0.48, 0.51, 0.29], [6.81, 10.69, 4.26], [0.35, 4.27, 1.31], [7.52, 4.98, 1.64], [9.21, 1.36, 3.17], [10.2, 2.45, 8.77], [2.7, 3.16, 2.41], [4.81, 6.01, 9.66], [8.05, 7.97, 8.21], [1.91, 0.56, 2.23], [9.81, 6.57, 1.45], [1.07, 6.48, 10.46], [2.51, 5.83, 5.78], [3.58, 4.4, 7.79], [6.68, 0.69, 7.85], [10.35, 7.56, 3.49], [3.42, 4.97, 1.11], [9.54, 4.93, 10.09], [2.75, 0.0, 0.06], [3.81, 7.98, 10.35], [7.07, 3.95, 6.05], [5.13, 7.94, 8.21], [6.12, 5.94, 4.01], [0.6, 6.77, 7.68], [3.8, 10.26, 8.63], [9.62, 7.82, 5.73], [9.14, 9.32, 9.71], [5.3, 8.54, 3.88], [0.93, 4.36, 8.2], [0.69, 2.7, 3.72], [2.25, 2.01, 8.95], [8.01, 10.49, 1.46], [1.29, 2.41, 6.59], [7.53, 7.7, 2.63], [2.94, 6.93, 8.42], [9.19, 9.52, 4.22], [1.13, 0.14, 7.32], [0.25, 5.35, 5.25], [9.03, 3.16, 5.01], [1.14, 9.18, 9.4], [0.05, 8.76, 1.45], [8.95, 5.21, 7.18], [4.19, 1.54, 6.98], [2.05, 0.74, 5.08], [4.1, 1.59, 4.01], [6.81, 8.57, 6.06], [5.78, 10.15, 10.59], [5.32, 3.06, 8.94], [6.54, 5.59, 7.6], [6.89, 3.11, 3.87], [7.41, 1.59, 10.37], [5.87, 1.23, 1.78], [10.4, 0.98, 5.56], [4.79, 10.13, 5.88]], "Si": [[10.01, 2.03, 4.38], [6.04, 7.3, 3.13], [6.75, 0.46, 0.69], [0.97, 2.73, 8.13], [10.63, 5.55, 0.39], [6.02, 9.46, 4.98]], "Sr": [[9.48, 2.33, 0.77], [9.07, 9.92, 6.99]]}}, "density": {"method": "The volume that VASP's r²SCAN+rVV10 gave after the learned potential's quench.", "known_error": "It was 4% from the measured density (root mean square) in 45 oxide glasses and dense films.", "g_per_cm3": 2.63}, "thermal_conductivity": {"method": "Calculated by the harmonic theory of Allen and Feldman, in r²SCAN+rVV10 without spin, by our plane-wave PAW DFT code. That relaxed the cell's atoms again at its volume, to 0.003 eV/Å, and found its force constants by perturbation theory, at 500 eV and Γ. They were interpolated to 4×4×4 wavevectors, with the long-ranged forces of the Born charges. A mode's diffusivity sums its couplings to the others by the heat flux, and we gave that sum's delta function a Gaussian's standard deviation of 1.7 meV, which is four spacings of the lower half of the modes. The modes have Bose–Einstein statistics, and the structure is frozen at every temperature. Anharmonicity, the long free paths of sound waves, any electrons' heat and a film's interfaces are left out.", "known_error": "It usually reads low, and it failed its check on films. For about 55 bulk oxide glasses at room temperature, it gave a median 0.8 of the measured value, and 0.65 to 1.1 for eight in ten. About a quarter of those were measured as diffusivities, which we multiplied by our own heat capacities. For 19 oxide and nitride films the median was 0.8 too, but that range was 0.5 to 1.6, and it predicted the changes between one laboratory's films no better than assuming none. In–Zn and In–Ga–Zn oxides read 0.45 to 0.75, and no oxide of Hf or Zr could be checked. Other temperatures are nearly unchecked, and the cold values can be much lower still, as Si₃N₄'s was at 100 K.", "at_300_k_w_per_m_k": 0.853, "along_x_y_and_z_at_300_k_w_per_m_k": [0.844, 0.784, 0.932], "by_temperature_w_per_m_k": {"100 K": 0.4, "150 K": 0.57, "200 K": 0.693, "250 K": 0.785, "300 K": 0.853, "400 K": 0.946, "500 K": 1.0, "600 K": 1.04}}, "dielectric_response": {"method": "Perturbation theory in r²SCAN+rVV10 by our DFT code, on a shifted 2×2×2 mesh, with the ions' part from the harmonic modes at Γ. One soft mode can dominate that part in a cell.", "known_error": "These weren't themselves checked against measurements. In 356 oxide cells both constants were a median 2% above those of a method in VASP, whose static constant erred by about 25% against measured oxides. That one was 1.6 to 1.8 times too high for five of nine films with much La or Zr, and only 0.4 to 0.6 of the four highest measured constants, those of Nb₂O₅, SrTa₂O₆, LaLuO₃ and a bismuth borate.", "electronic_dielectric_constant": 2.44, "static_dielectric_constant": 6.46, "mean_born_charges_e": {"Al": 2.69, "B": 2.23, "O": -1.68, "Si": 3.05, "Sr": 2.48}}, "run_times": ["r²SCAN+rVV10 relaxation, perturbation theory with a field and Allen–Feldman sums in our DFT code (97 atoms): 336 s on 16 vCPUs (AMD EPYC)."]}